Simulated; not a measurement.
{"film": "amorphous SiOₓ with x = 1.5", "gas": "NH₃", "method": "Plane-wave PAW DFT in VASP 6.6.1, at Γ, in fixed periodic cells with one neutral molecule or atom of the gas. The learned potential PET-MAD-S 1.6, with D3, proposed the sites and paths, and chose the optimiser's steps. Any structure here was then relaxed on r²SCAN+rVV10's own forces, with a cutoff of 400 eV and VASP's standard PAW datasets for most non-metals. Those settings also gave the vibrations, and leave multiple bonds such as N₂'s about 1% too long. Energies are single points at those structures, with more accurate datasets and a cutoff of 600 eV, in r²SCAN+rVV10, rev-vdW-DF2, PBE0-D3(BJ) and r²SCAN. The last lacks long-range dispersion, and any of them may prefer another site or path than the first's. Spin is assumed to be absent. Energies have no zero-point or thermal term, unless they say so.", "cells": "The film is modelled by 5 periodic cells, with no surface, which were chosen from 12 for a low energy and a wide gap. Each was built from chosen groups, with no dangling bond, by Wooten, Winer and Weaire's bond switching on our own rough springs, at a chosen 2.2 g/cm³, so its chemistry is assumed, and a deposited film has more defects. The learned potential PET-MAD-S 1.6 then relaxed each, with or without a brief anneal, and kept whichever of 60 or more local disturbances lowered it, and r²SCAN+rVV10 relaxed it to zero stress. This case tried 5 of them, with their atoms relaxed again in VASP.", "check_against_measurements": "This case has no verdict of its own. r²SCAN+rVV10's medians, with zero-point energy, were compared with measurements by marks that were set beforehand. Plain, melt-quenched amorphous SiO₂ passes, against silica glass. For He, Ne, H₂, O₂, Ar and N₂ the barriers to diffusion are off by 0.11 eV (14%) on average, and the permeabilities, at 200 to 1,000 °C, by a factor of 5. With Kr too, the permeabilities' activation energies are off by 0.16 eV (19%). Ar's barriers are too high, and O₂'s and N₂'s too low. SiO₂ of ordinary density that was built by bond switching is too open: its permeabilities are about 30 times too high, and their activation energies just miss their mark of 25%. A looser set of four barriers to diffusion, whose real films may differ from these cells, is off by 44%, and misses its mark of 35%. He's in amorphous ZrSiO₄ is within 1%, and water's is too low by under 10% in SiO₂ and by about a quarter in porous SiCOH, but H₂'s in hydrogenated carbon is six times too high. Against membranes that probably have pores or defects, with no mark, the activation energies of He and H₂ in SiC:H are six to eight times too high, and in the most methylated SiCOH, He's is about 20% too high and CO₂'s a third of the measured one. So a deposited film may pass a gas far more easily than these cells do.", "known_errors": "These are of the barrier to permeation in r²SCAN+rVV10, with percentages of the values' mean size. A case's cells scatter by 0.42 eV (37%) on average, as a standard deviation, so a median of five is itself rough. In cells of 22 films, nearly all of light elements, eight k-points or single points in a second code (our DFT code) each moved it by under 0.01 eV (under 1%) on average. Relaxing at the final settings moved it by 0.02 eV (1%), mostly through one cell that fell by a fifth. In the learned potential, eight copies of the cell with one molecule lowered it by 0.04 eV (3%) on average, and by up to 0.12 eV, in the 20 that converged. A harder search from another seed gave the same value, to 0.03 eV, in 24 of 28 cells, a lower one in two, a higher one in one, and no path in one. ", "film_alone": {"atoms_in_a_cell": {"Si": 44, "O": 66}, "density_g_per_cm3": 2.21, "median_gap_at_Γ_eV": {"r²SCAN+rVV10": 3.02, "rev-vdW-DF2": 2.71, "PBE0-D3(BJ)": 4.58, "r²SCAN": 3.06}}, "definitions": "A cell's path is the lowest that was found on which the gas can go on without end, in any one direction, through the periodic film. A window is a narrow place between two voids, and a top is a maximum of the energy along a path. The barrier to permeation is the highest top's energy minus the free gas's, and is negative where the whole path lies below that. The barrier to diffusion is that top's energy minus the cell's lowest site's, for a gas that has come to equilibrium among the sites. The gas has to stay whole, with no new covalent bond, though it may bind to a metal's ion, and H₂O, NH₃, HF and H₂ to any cation. Nothing here includes pinholes, cracks, grain boundaries, pores wider than a cell or transport after a reaction, any of which can carry far more in a real film. The potential searched the windows, dropping any hop in which the gas reacts, and it alone shows that a path joins up. DFT converged those of its tops that could be the highest, and their rivals, and then relaxed to both sides of the highest. A ring is a loop of the film's bonds at that top. The gas is followed in straight lines from the top to the minima on both sides, and may cross the smallest ring well before or after the top, which counts only if that ring is still whole. A larger ring is also named if one was found around the gas at the top. A top's lowest vibration is taken for the one along the path, and is left out. The gas's vibrations are harmonic, with the film held. One whose force constant is negative or under 0.05 eV/Å² is listed as soft, and is raised to that wherever it's used. The film's strain energy is that of its atoms as they stand, with the gas taken away, minus the relaxed film's. Two of the film's atoms count as bonded up to 0.33 Å beyond their covalent radii's sum, but not a metal to a metal, Si or Ge, nor two cations that only share an edge. A bond is listed as broken or made only if their distance also changes by more than 0.5 Å.", "cells_with_a_value": 5, "doubts": ["Some of these results are doubtful; see the notes after them."], "median_barrier_to_permeation_eV": {"r²SCAN+rVV10": 0.66, "rev-vdW-DF2": 0.68, "PBE0-D3(BJ)": 0.72, "r²SCAN": 0.92}, "methods_with_dispersion_agree_on_that": {"on_the_sign": true, "spread_eV": 0.06, "as_a_percent_of_r²SCAN+rVV10's": 9}, "median_barrier_to_diffusion_eV": {"r²SCAN+rVV10": 1.35, "rev-vdW-DF2": 1.35, "PBE0-D3(BJ)": 1.4, "r²SCAN": 1.38}, "r²SCAN+rVV10's_medians_with_the_gas's_zero-point_energy_eV": {"permeation": 0.81, "diffusion": 1.38}, "rough_permeability": {"about": "By transition-state theory at each cell's highest top alone: (kT/h) × (q_top/q_gas) × exp(−E/kT) × L²/(3V) ÷ RT. E is the barrier to permeation with no zero-point energy, L the path's repeat and V the cell's volume. q_top is the partition function of the gas's vibrations there, less the lowest, and q_gas the free ideal gas's in a unit volume, both from the bottoms of their wells. Every method takes r²SCAN+rVV10's vibrations. For a dilute gas, the flux through a film is this times the difference in pressure, divided by the thickness. It leaves out other paths and tops, tunnelling, the film's own motion and any change in the film on heating. It's therefore uncertain by a power of ten at best, and by many where the barrier is high, the film is cold or the cells differ. At 25 °C the median cell's lowest site would be half full at about 1e3 Pa, above which the gas isn't dilute and this may not hold.", "median_log10_of_mol_per_m_s_Pa": {"25 °C": {"r²SCAN+rVV10": -29.2, "rev-vdW-DF2": -29.5, "PBE0-D3(BJ)": -30.1, "r²SCAN": -33.5}, "200 °C": {"r²SCAN+rVV10": -24.3, "rev-vdW-DF2": -24.5, "PBE0-D3(BJ)": -24.9, "r²SCAN": -27.0}, "400 °C": {"r²SCAN+rVV10": -21.8, "rev-vdW-DF2": -22.0, "PBE0-D3(BJ)": -22.2, "r²SCAN": -23.7}, "900 °C": {"r²SCAN+rVV10": -18.8, "rev-vdW-DF2": -19.1, "PBE0-D3(BJ)": -18.9, "r²SCAN": -19.9}}, "r²SCAN+rVV10's_in_each_cell": {"25 °C": [-32.8, -27.5, -29.2, -30.3, -15.4], "200 °C": [-26.7, -23.3, -24.3, -24.7, -15.1], "400 °C": [-23.6, -21.1, -21.8, -21.8, -14.8], "900 °C": [-20.3, -18.8, -19.1, -18.7, -14.4]}}, "by_cell": {"cell 1": {"search": "The potential tried 72 windows and relaxed 114 hops among 74 sites, in 72,934 force calls. The path repeats after 12.0 Å. DFT was run at 2 of its 7 tops, and at 4 of rival paths.", "highest_top": {"energy_above_the_free_gas_eV": {"r²SCAN+rVV10": 0.84, "rev-vdW-DF2": 0.85, "PBE0-D3(BJ)": 0.89, "r²SCAN": 1.11}, "r²SCAN+rVV10": {"it_is": "a converged saddle", "zero-point_energy_above_the_free_gas's_eV": 0.18, "gas's_wavenumbers_per_cm": [230, 390, 510, 750, 890, 1350, 1620, 1640, 3410, 3490, 3520], "gas's_bonds_Å": [1.017, 1.019, 1.024], "nearest_contacts_Å": "H···O 1.80, N···Si 1.93, H···O 2.03, H···O 2.29, N···O 2.33, H···Si 2.41", "gas's_Bader_charge": 0.02, "from_its_centre_to_the_untouched_film's_nearest_atom_Å": 1.57, "film's_largest_move_Å": "O 0.95", "film's_strain_energy_eV": 2.17, "film's_bonds_changed": "none", "gas's_atoms_from_its_centre_Å": "N -0.01 0.05 -0.04; H -0.88 -0.46 0.02; H 0.70 -0.62 -0.34; H 0.26 0.34 0.90", "film's_atoms_within_4_Å_of_that_centre": "Si -0.04 1.52 -1.29; O 1.56 1.64 -0.74; O -1.70 1.65 -0.91; O 0.85 -2.39 0.64; O 0.10 0.56 -2.63; O -2.67 -0.67 -0.03; O 2.23 1.07 1.80; Si 2.73 1.54 0.30; Si -2.93 0.62 -1.01; Si -2.52 -1.91 1.02; Si -0.55 -3.19 0.94; O 2.92 -1.40 -1.84; Si 2.48 -2.73 0.73; O -2.48 -1.42 2.59; O 3.84 0.44 -0.15; Si 3.75 -1.15 -0.43; O -3.02 0.20 -2.57"}}, "barrier_to_diffusion_eV": {"r²SCAN+rVV10": 1.52, "rev-vdW-DF2": 1.47, "PBE0-D3(BJ)": 1.54, "r²SCAN": 1.53}, "the_step_across_that_top_in_r²SCAN+rVV10": {"gas's_move_Å": 4.1, "film's_largest_move_Å": 0.5, "smallest_ring_found_that_the_gas_passes_through": "Si₇O₅", "top_above_the_minima_on_its_two_sides,_at_the_relaxations'_settings_eV": [0.81, 0.9]}}, "cell 2": {"search": "The potential tried 74 windows and relaxed 112 hops among 64 sites, in 73,065 force calls. The path repeats after 12.1 Å. DFT was run at 3 of its 13 tops, and at 8 of rival paths. It found a dip beside the highest, and so searched on beyond that.", "highest_top": {"energy_above_the_free_gas_eV": {"r²SCAN+rVV10": 0.56, "rev-vdW-DF2": 0.68, "PBE0-D3(BJ)": 0.53, "r²SCAN": 0.8}, "r²SCAN+rVV10": {"it_is": "a converged saddle", "zero-point_energy_above_the_free_gas's_eV": 0.15, "gas's_wavenumbers_per_cm": [250, 320, 430, 700, 830, 1310, 1600, 1630, 3350, 3440, 3500], "gas's_bonds_Å": [1.019, 1.026, 1.027], "nearest_contacts_Å": "H···O 1.98, H···O 1.98, N···Si 2.01, H···O 2.40, N···O 2.42, H···O 2.61", "gas's_Bader_charge": 0.02, "from_its_centre_to_the_untouched_film's_nearest_atom_Å": 1.7, "film's_largest_move_Å": "O 0.84", "film's_strain_energy_eV": 1.52, "film's_bonds_changed": "none", "gas's_atoms_from_its_centre_Å": "N 0.06 -0.03 -0.01; H -0.21 0.64 -0.74; H -0.67 -0.74 0.06; H 0.05 0.49 0.87", "film's_atoms_within_4_Å_of_that_centre": "Si 1.94 -0.71 -0.20; O 1.38 -1.80 0.99; O -2.49 -0.77 -0.71; O 0.87 1.95 -1.76; Si 2.27 1.42 -1.05; O -2.45 1.20 1.08; Si -3.10 0.70 -0.30; O -0.49 2.03 2.63; O 3.32 -0.32 0.68; Si 0.99 -2.28 2.47; O -2.67 1.81 -1.39; O 2.57 2.44 0.18; Si -2.01 1.45 2.61; Si -2.68 -2.43 -0.81; O -1.94 -0.01 3.28; O 0.99 -1.06 3.56; Si 2.61 -2.31 -1.87"}}, "barrier_to_diffusion_eV": {"r²SCAN+rVV10": 1.25, "rev-vdW-DF2": 1.35, "PBE0-D3(BJ)": 1.21, "r²SCAN": 1.26}, "the_step_across_that_top_in_r²SCAN+rVV10": {"gas's_move_Å": 2.5, "film's_largest_move_Å": 0.8, "smallest_ring_found_that_the_gas_passes_through": "Si₁₀O₄", "top_above_the_minima_on_its_two_sides,_at_the_relaxations'_settings_eV": [0.02, 1.23]}}, "cell 3": {"search": "The potential tried 74 windows and relaxed 84 hops among 56 sites, in 54,730 force calls. The path repeats after 12.2 Å. DFT was run at 6 of its 12 tops, and at 10 of rival paths.", "highest_top": {"energy_above_the_free_gas_eV": {"r²SCAN+rVV10": 0.66, "rev-vdW-DF2": 0.58, "PBE0-D3(BJ)": 0.72, "r²SCAN": 0.92}, "r²SCAN+rVV10": {"it_is": "a converged saddle", "zero-point_energy_above_the_free_gas's_eV": 0.15, "gas's_wavenumbers_per_cm": [160, 360, 410, 700, 870, 1330, 1600, 1630, 3390, 3470, 3520], "gas's_bonds_Å": [1.017, 1.024, 1.025], "nearest_contacts_Å": "H···O 1.90, N···Si 2.00, H···O 2.28, H···O 2.33, H···Si 2.38, N···O 2.39", "gas's_Bader_charge": 0.03, "from_its_centre_to_the_untouched_film's_nearest_atom_Å": 1.72, "film's_largest_move_Å": "O 0.71", "film's_strain_energy_eV": 2.07, "film's_bonds_changed": "none", "gas's_atoms_from_its_centre_Å": "N 0.01 0.07 0.00; H 0.59 -0.55 0.59; H -0.95 -0.12 0.30; H 0.15 -0.25 -0.95", "film's_atoms_within_4_Å_of_that_centre": "Si 0.58 1.97 0.28; O 0.22 1.48 1.92; O 1.26 1.77 -1.32; O 0.65 -0.34 -2.78; O -1.51 -0.66 2.44; O 0.21 -2.59 -1.48; Si -0.63 0.65 3.01; Si 1.08 1.24 -2.83; Si -0.23 -1.71 -2.79; O 2.09 -2.76 0.32; O 2.07 -1.45 2.50; Si -1.17 3.45 -0.27; Si 1.14 -3.65 -0.65; O -2.72 0.48 -2.78"}}, "barrier_to_diffusion_eV": {"r²SCAN+rVV10": 1.35, "rev-vdW-DF2": 1.19, "PBE0-D3(BJ)": 1.4, "r²SCAN": 1.38}, "the_step_across_that_top_in_r²SCAN+rVV10": {"gas's_move_Å": 4.3, "film's_largest_move_Å": 0.5, "smallest_ring_found_that_the_gas_passes_through": "Si₇O₇", "larger_ring_found_around_the_gas_at_the_top": "Si₈O₇", "top_above_the_minima_on_its_two_sides,_at_the_relaxations'_settings_eV": [1.04, 0.94]}}, "cell 4": {"search": "The potential tried 72 windows and relaxed 99 hops among 71 sites, in 56,071 force calls. The path repeats after 16.6 Å. DFT was run at 3 of its 10 tops, and at 9 of rival paths.", "highest_top": {"energy_above_the_free_gas_eV": {"r²SCAN+rVV10": 0.8, "rev-vdW-DF2": 0.9, "PBE0-D3(BJ)": 0.85, "r²SCAN": 1.07}, "r²SCAN+rVV10": {"it_is": "a converged saddle", "zero-point_energy_above_the_free_gas's_eV": 0.11, "gas's_wavenumbers_per_cm": [160, 240, 320, 450, 470, 1230, 1630, 1670, 3460, 3550, 3570], "gas's_bonds_Å": [1.016, 1.017, 1.019], "nearest_contacts_Å": "H···O 1.90, H···O 2.13, H···O 2.20, H···O 2.31, H···O 2.36, H···O 2.37", "gas's_Bader_charge": 0.01, "from_its_centre_to_the_untouched_film's_nearest_atom_Å": 1.85, "film's_largest_move_Å": "O 0.88", "film's_strain_energy_eV": 0.97, "film's_bonds_changed": "none", "gas's_atoms_from_its_centre_Å": "N 0.02 -0.07 0.00; H -0.29 0.30 0.90; H 0.78 0.53 -0.29; H -0.73 0.17 -0.64", "film's_atoms_within_4_Å_of_that_centre": "Si 1.38 -2.06 -0.73; O -0.17 -2.57 -0.81; O -1.13 2.20 -1.12; O 1.89 -0.90 -1.80; O 2.01 -1.74 0.75; O 1.52 2.26 -0.61; Si -1.70 -2.38 -0.27; O -1.11 -0.67 2.70; O 0.85 0.94 2.81; Si 0.29 2.92 -1.43; O -2.95 0.22 -1.49; Si -2.26 -1.54 1.90; Si 0.40 -0.54 3.31; Si -2.61 1.80 -1.71; Si 1.84 -2.11 2.32; Si 2.74 2.39 0.45; Si -2.95 -1.36 -1.91; Si 2.25 1.72 2.60"}}, "barrier_to_diffusion_eV": {"r²SCAN+rVV10": 1.46, "rev-vdW-DF2": 1.47, "PBE0-D3(BJ)": 1.48, "r²SCAN": 1.47}, "the_step_across_that_top_in_r²SCAN+rVV10": {"gas's_move_Å": 2.8, "film's_largest_move_Å": 0.9, "smallest_ring_found_that_the_gas_passes_through": "Si₈O₅", "larger_ring_found_around_the_gas_at_the_top": "Si₉O₆", "top_above_the_minima_on_its_two_sides,_at_the_relaxations'_settings_eV": [0.94, 0.3]}}, "cell 5": {"search": "The potential tried 72 windows and relaxed 33 hops among 59 sites, in 25,516 force calls. The path repeats after 12.1 Å. DFT was run at 2 of its 6 tops, and at 1 of rival paths.", "barrier_to_diffusion_eV": {"r²SCAN+rVV10": 0.74, "rev-vdW-DF2": 0.83, "PBE0-D3(BJ)": 0.77, "r²SCAN": 0.71}}}, "notes_on_the_results": {"doubts": ["The gas broke up or bonded to the film in r²SCAN+rVV10's runs at 1 of 67 sites and tops. Those runs are left out. Many starts force it into tight places, so that share isn't a likelihood. Such a reaction could hold it more tightly, or carry it through in another form. A path also has to go round any hop in which it reacts, which can make the barrier far higher.", "The search in cell 1 stopped at its limit, so a lower path is more likely to have been missed there.", "The search in cell 2 stopped at its limit, so a lower path is more likely to have been missed there.", "Across cell 5's highest top the gas's centre moves only 0.0 Å, so there it only turns or shifts, and a lower path may avoid that.", "In cell 5, r²SCAN+rVV10 confirmed no saddle at 1 of the path's tops, and slid well aside and below the proposal there, so the value may be too low."]}, "run_times": ["r²SCAN+rVV10 relaxation and vibrations of the free gas, in VASP (4 atoms): 650 s on 16 vCPUs (Intel Xeon).", "single points in r²SCAN+rVV10, then rev-vdW-DF2, then r²SCAN, then PBE0-D3(BJ), in VASP, 16 runs (4 to 114 atoms): 165 to 2,018 s each on 16 vCPUs (AMD EPYC, Intel Xeon).", "r²SCAN+rVV10 relaxation of the film alone, in VASP, 10 runs (110 atoms): 192 to 3,052 s each on 16 vCPUs (AMD EPYC, Intel Xeon).", "the search for sites and paths with the learned potential PET-MAD-S 1.6, 5 runs (114 atoms): 5,216 to 9,681 s each on 16 vCPUs (Intel Xeon).", "r²SCAN+rVV10 relaxation of the gas at a site, in VASP, 19 runs (114 atoms): 201 to 497 s each on 16 vCPUs (AMD EPYC, Intel Xeon).", "r²SCAN+rVV10 search for the saddle at a top, in VASP, 49 runs (114 atoms): 352 to 3,692 s each on 16 vCPUs (AMD EPYC, Intel Xeon).", "r²SCAN+rVV10 relaxations from both sides of the highest top, in VASP, 6 runs (114 atoms): 1,073 to 2,835 s each on 16 vCPUs (AMD EPYC, Intel Xeon).", "single points in r²SCAN+rVV10, in VASP, 10 runs (110 atoms): 255 to 513 s each on 16 vCPUs (AMD EPYC, Intel Xeon).", "r²SCAN+rVV10 vibrations of the gas in the held film, in VASP, 10 runs (114 atoms): 1,115 to 1,662 s each on 16 vCPUs (AMD EPYC, Intel Xeon)."]}